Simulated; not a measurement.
{"formula": "LiSr4B3N6", "space_group": "Im-3m", "property": "electric field gradients and quadrupole couplings", "method": {"name": "r²SCAN", "program": "dft", "known_error": "In our tests on 74 crystals, 83 quadrupole couplings of various elements lay typically 10% from the measured ones, and within 25% four times in five, though small ones can be far off."}, "notes": ["The gradients are for atoms at rest. Vzz is the tensor's principal value of largest size. A coupling is the size of eQVzz/h, for the isotope's tabulated quadrupole moment Q (Stone, IAEA, INDC(NDS)-0833, 2021).", "The remaining notes are on the crystal's structure and ground state.", "The gap in r²SCAN is typically 20 to 30% too narrow, by our tests."], "structure": {"cell": {"a": 7.445}, "sites": [["Li", "2a", 0, 0, 0], ["Sr", "8c", 0.25, 0.25, 0.25], ["B", "6b", 0, 0.5, 0.5], ["N", "12e", 0.3198, 0, 0]], "relaxed_in": "r²SCAN", "starting_structure": "a measured one from the Crystallography Open Database"}, "values": {"sites": {"Li": {"Vzz_1e21_V_per_m2": 0.0}, "Sr": {"Vzz_1e21_V_per_m2": -8.07, "asymmetry": 0.0, "isotope": "87Sr", "quadrupole_coupling_size_MHz": 59.5, "highest_NQR_line_MHz": 9.92}, "B": {"Vzz_1e21_V_per_m2": -3.47, "asymmetry": 0.0, "Vzz_axis": "along ⟨100⟩ (towards a neighbouring N)", "isotope": "11B", "quadrupole_coupling_size_MHz": 3.4, "highest_NQR_line_MHz": 1.7}, "N": {"Vzz_1e21_V_per_m2": -0.59, "asymmetry": 0.0, "isotope": "14N", "quadrupole_coupling_size_MHz": 0.289, "highest_NQR_line_MHz": 0.217}}}, "ground_state": {"method": "r²SCAN", "program": "dft", "energy_above_hull_meV_per_atom": 0, "magnetic_order": "none"}, "notes_on_the_results": {"notes": ["Among the atoms of B, Vzz lies along 3 different directions.", "By Löwdin's projections, B's p orbital along the axis of Vzz holds 0.81 electrons, and the two across it 0.68 each on average. These counts move charge from anions to cations, so they compare only between sites with like neighbours, and to about 0.03 electron. In our tests an imbalance of under 0.2 electron followed the gradient poorly."]}, "run_times": {"this_property": ["r²SCAN single point with electric field gradients (14 atoms, 6×6×6 k-mesh): 5 s on 4 vCPUs (AMD EPYC).", "r²SCAN single point (14 atoms, 6×6×6 k-mesh): 6 s on 4 vCPUs (AMD EPYC).", "Together these used 44 vCPU-seconds."]}}